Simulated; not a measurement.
{"formula": "Ti2RhPt", "space_group": "C2/m", "property": "Bader charges", "method": {"name": "r²SCAN, with Bader's analysis of the density", "program": "our DFT code", "known_error": "In our tests on over 100 crystals, our DFT code's and VASP's mean charges of an element differed by 0.01 e in the median, and by about 0.3 e at most, in perchlorates, where our DFT code's match a calculation with all the electrons."}, "notes": ["A Bader charge is not an oxidation state: in a salt it's usually smaller, and in an alloy it also counts how the atoms share the space.", "Our own script averages the atoms' charges, and gives any maximum of the density on a bond between two like atoms of a non-metal or metalloid to those atoms.", "Electrons between the atoms, as in an electride, count as an atom's unless the density has a maximum there.", "The values leave out spin–orbit coupling.", "The remaining notes are on the crystal's structure and ground state.", "r²SCAN can give a metal moments that are too large, or that the real one lacks, and can choose the wrong order."], "values": {"mean_charges_e": {"Ti": 1.41, "Rh": -1.18, "Pt": -1.65}, "mean_basin_volumes_Å3": {"Ti": 9.7, "Rh": 19.1, "Pt": 21.6}}, "structure": {"cell": {"a": 9.328, "b": 5.718, "c": 4.663, "beta": 104.27}, "sites": [["Ti", "8j", 0.1251, 0.2483, 0.2514], ["Rh", "4i", 0.1245, 0, 0.7532], ["Pt", "4i", 0.3748, 0, 0.2495]], "relaxed_in": "r²SCAN", "starting_structure": "a calculated one from the Alexandria database"}, "ground_state": {"method": "r²SCAN", "program": "our DFT code", "energy_above_hull_meV_per_atom": 25, "magnetic_order": "antiferromagnetic"}, "run_times": {"this_property": ["Our DFT code, r²SCAN single point with Bader charges (16 atoms, 500 k-points, spin-polarised): 86 s on 16 vCPUs (AMD EPYC)."]}}